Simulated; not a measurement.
{"material": "amorphous SiO₂/largely crystalline HfO₂ with an oxide layer of 50% Ga and 50% Sn", "family": "dipole layers between amorphous silica and largely crystalline hafnia", "design": {"dopant": "Sn", "codopant": "Ga", "share": 50}, "added_cations_1e14_per_cm2": {"Ga": 3.63, "Sn": 3.63}, "method": "Learned potentials made this structure. NEP89 quenched the two films, and PET-MAD relaxed them, and then, with every mass set to 25 u, melted the middle of the stack at 5000 K, held it at 3200 K for 4.5 ps, cooled it to 1400 K in 9 ps and then to 100 K, and relaxed it. r²SCAN at 500 eV (PAW, Γ point, dipole correction) then relaxed it for up to 12 steps, towards 0.12 eV/Å. Atoms tagged 0 stayed where the potentials put them, and those tagged 2 moved as one body. The undoped stacks' and crystalline oxides' values were calculated beforehand in the DFT code, with the same PAW files. A threshold shift is the vacuum step of a blank, which is the same stack with a layer of HfO₂, less this stack's.", "check_against_measurements": "This method missed its check: for six elements, differences between mean shifts were 0.32 V off, where 0.25 was allowed and predicting no change gives 0.44. That supports a large change's direction, and not its size. The other quantities are unchecked. No measured shift was compared for Ga. No measured shift was compared for Sn.", "limits": "There is no silicon channel, gate metal or fixed charge, and the layer was put at the interface by hand. The potentials have no explicit long-range electrostatics. PET-MAD's energies favour large dipoles more than r²SCAN's do, so it probably exaggerates differences between layers. The slab's free faces can set its gap. The melt's height is fixed by an assumed volume for each oxide, which the added thickness mostly repeats.", "note": "This is one small glass. Its step scatters from glass to glass by 0.6 to 1.2 V, depending on the layer, so only the mean of many is a prediction. A state's shares are as the DFT code divides it among the atoms, and another division would give other shares.", "zero_of_the_shifts": "The blank only adds HfO₂ to HfO₂, which should shift nothing, yet its vacuum step lies 0.26 ± 0.05 V from that of the stack with no layer, for an unknown cause. So the zero of these shifts is unsure by about that much, and those from the blank were mostly more negative than the measured ones.", "threshold_shift_of_all_cells_V": {"mean": 0.035, "standard_error": 0.071, "cells": 122, "mean_from_the_stack_with_no_layer": 0.296}, "r2SCAN": {"vacuum_step_hafnia_less_silica_eV": -1.73, "slab_gap_eV": 3.296, "highest_filled_state_shares": {"O": 0.96, "Si": 0.01, "Hf": 0.01, "Ga": 0.01, "Sn": 0.02}, "lowest_empty_state_shares": {"O": 0.57, "Si": 0.02, "Hf": 0.05, "Ga": 0.12, "Sn": 0.24}, "threshold_shift_V": 0.676, "largest_force_left_eV_per_angstrom": 0.094, "dopants": {"Ga": {"effective_coordination_number": 3.79, "oxygen_bond_angstrom": 1.849, "share_of_its_oxygens_on_Si": 0.07, "share_of_its_oxygens_on_Hf": 0.86}, "Sn": {"effective_coordination_number": 4.72, "oxygen_bond_angstrom": 2.016, "share_of_its_oxygens_on_Si": 0.19, "share_of_its_oxygens_on_Hf": 0.62}}, "Si_O_Si_bridges": 45, "oxygens_on_one_Si": 6, "O_O_bonds": 0}, "structure_from_the_learned_potentials": {"cell_angstrom": [10.5, 10.5, 29.0], "elements": "O Si O O O Si Si Si Si O O Si O O Si O O Si O O O Si O O O O O Si Si Si O O O O O Si O Si O Si O O O Si Si O O O Si Si O O Si O Si O O O O O O Si O O Si O O O O O O Si Hf O O Hf O Hf O Hf O O Hf O Hf O O O O O Hf Hf Hf O O Hf O O O Hf O Hf O Hf O O O O Hf Hf Hf Hf O Hf O O O Hf O O O O O Hf O Hf O O O O Hf O O O O Hf O O O O O Hf O O O O O Ga O O O O Sn O Ga O O Sn O Sn O O Ga O Sn Ga", "tags": "0001011010000111101011011110001101000101110000011001111010000110010101112222112111222211111122212211222211112211122221122121221111122111212222111111111111111111111111", "positions_angstrom": [[9.705, 2.914, 5.258], [5.353, 4.503, 6.669], [2.316, 9.972, 5.783], [6.204, 3.67, 10.531], [0.91, 6.389, 7.599], [9.362, 6.197, 11.871], [5.749, 0.02, 11.486], [0.956, 6.766, 5.999], [1.719, 7.207, 11.59], [6.154, 0.969, 7.864], [7.594, 1.298, 5.696], [10.492, 2.656, 8.408], [0.578, 3.699, 7.313], [7.91, 8.712, 10.001], [4.933, 2.697, 10.847], [1.563, 7.328, 9.969], [2.18, 10.206, 10.258], [9.18, 1.547, 6.035], [5.576, 10.113, 9.925], [6.654, 5.392, 6.29], [2.795, 6.01, 11.826], [2.832, 9.974, 11.759], [1.204, 1.643, 8.786], [2.587, 0.851, 12.562], [9.271, 8.994, 12.389], [5.446, 1.572, 11.874], [4.169, 7.906, 18.303], [7.882, 5.614, 7.295], [3.874, 9.891, 6.319], [2.011, 6.292, 8.784], [0.338, 6.676, 12.227], [6.452, 6.307, 9.945], [5.508, 2.968, 6.152], [3.775, 3.63, 11.405], [10.183, 0.298, 5.685], [0.75, 9.684, 6.248], [4.953, 0.424, 5.617], [7.804, 7.184, 9.569], [9.308, 1.839, 7.633], [2.54, 4.58, 11.098], [9.967, 10.349, 10.163], [1.224, 3.87, 11.664], [0.666, 5.363, 5.176], [6.073, 1.426, 6.299], [3.725, 6.947, 6.482], [9.153, 5.271, 6.45], [5.13, 4.514, 8.29], [2.277, 4.861, 9.5], [10.257, 3.278, 11.413], [10.303, 4.247, 5.992], [4.221, 5.457, 6.024], [9.937, 3.222, 9.823], [0.9, 0.067, 9.287], [1.134, 0.797, 14.68], [6.323, 4.771, 9.376], [3.804, 10.355, 7.884], [10.047, 1.944, 12.255], [2.442, 7.147, 5.546], [4.506, 8.368, 6.245], [0.769, 9.697, 7.882], [0.193, 8.203, 5.782], [8.71, 9.689, 11.031], [6.221, 9.264, 14.311], [7.91, 7.113, 7.946], [4.909, 0.551, 8.833], [2.126, 8.604, 12.269], [7.689, 4.542, 8.516], [4.359, 1.903, 9.545], [3.37, 6.848, 8.078], [4.444, 9.691, 12.041], [9.064, 6.47, 10.31], [2.477, 1.447, 14.078], [0.879, 6.461, 23.385], [0.871, 2.459, 21.817], [0.879, 4.984, 22.001], [4.377, 1.207, 23.398], [8.722, 7.748, 15.515], [1.988, 4.653, 18.621], [2.628, 5.311, 23.817], [8.358, 2.099, 19.658], [2.442, 3.054, 14.227], [6.319, 6.438, 20.103], [6.126, 3.87, 22.291], [6.129, 0.059, 23.824], [0.875, 1.204, 23.397], [7.875, 10.238, 22.003], [8.15, 5.179, 15.542], [2.3, 3.238, 20.044], [10.287, 1.552, 19.295], [2.496, 3.285, 17.105], [3.881, 1.8, 17.005], [1.504, 1.378, 20.018], [7.877, 6.46, 23.388], [4.374, 7.708, 21.81], [0.877, 10.239, 21.996], [3.799, 6.982, 16.38], [2.626, 2.501, 23.772], [7.872, 2.46, 21.812], [7.541, 5.214, 17.931], [8.092, 5.494, 19.891], [6.129, 7.75, 23.765], [7.876, 1.209, 23.396], [4.378, 10.235, 22.009], [2.627, 3.869, 22.296], [7.905, 2.71, 17.771], [3.443, 5.477, 14.95], [0.546, 8.081, 17.602], [0.471, 5.984, 15.1], [6.127, 9.122, 22.293], [9.626, 9.125, 22.282], [4.256, 9.847, 18.952], [7.805, 4.552, 13.658], [4.769, 10.306, 17.07], [4.378, 6.455, 23.392], [2.621, 7.753, 23.763], [9.619, 2.505, 23.774], [7.873, 7.71, 21.803], [0.732, 7.836, 19.557], [10.468, 3.166, 15.515], [9.628, 5.315, 23.815], [4.376, 4.984, 22.002], [4.325, 5.002, 18.723], [9.627, 7.756, 23.753], [4.404, 6.658, 19.875], [4.374, 2.456, 21.812], [2.626, 9.121, 22.288], [8.957, 0.06, 14.956], [8.223, 2.755, 14.201], [0.151, 4.615, 17.787], [5.828, 9.203, 20.127], [7.814, 8.907, 19.503], [9.628, 0.061, 23.813], [6.127, 5.309, 23.816], [9.373, 3.909, 20.241], [7.496, 8.018, 17.856], [1.717, 4.473, 15.531], [2.622, 0.058, 23.816], [6.718, 3.697, 20.063], [7.876, 4.988, 22.0], [0.879, 7.71, 21.799], [6.124, 2.501, 23.767], [9.625, 3.872, 22.296], [3.809, 0.966, 14.981], [2.527, 9.284, 20.112], [9.776, 9.183, 20.192], [5.224, 3.392, 16.34], [2.772, 0.822, 18.53], [4.749, 9.798, 15.228], [5.689, 6.306, 16.03], [5.911, 4.476, 13.504], [3.476, 8.514, 15.309], [7.739, 0.311, 19.209], [5.924, 3.781, 18.225], [2.268, 5.941, 17.072], [7.413, 6.705, 16.584], [9.262, 4.494, 12.016], [9.585, 6.708, 19.656], [9.107, 3.922, 16.77], [7.369, 10.424, 11.74], [9.863, 1.628, 14.257], [5.088, 1.992, 18.534], [8.213, 6.52, 12.938], [5.066, 4.688, 15.033], [2.247, 6.342, 19.802], [8.152, 9.046, 14.076], [10.442, 7.337, 16.105]]}, "structure_after_r2SCAN": {"cell_angstrom": [10.5, 10.5, 29.0], "elements": "O Si O O O Si Si Si Si O O Si O O Si O O Si O O O Si O O O O O Si Si Si O O O O O Si O Si O Si O O O Si Si O O O Si Si O O Si O Si O O O O O O Si O O Si O O O O O O Si Hf O O Hf O Hf O Hf O O Hf O Hf O O O O O Hf Hf Hf O O Hf O O O Hf O Hf O Hf O O O O Hf Hf Hf Hf O Hf O O O Hf O O O O O Hf O Hf O O O O Hf O O O O Hf O O O O O Hf O O O O O Ga O O O O Sn O Ga O O Sn O Sn O O Ga O Sn Ga", "tags": "0001011010000111101011011110001101000101110000011001111010000110010101112222112111222211111122212211222211112211122221122121221111122111212222111111111111111111111111", "positions_angstrom": [[9.705, 2.914, 5.258], [5.353, 4.503, 6.669], [2.316, 9.972, 5.783], [6.187, 3.661, 10.533], [0.91, 6.389, 7.599], [9.326, 6.188, 11.891], [5.737, 0.004, 11.478], [0.956, 6.766, 5.999], [1.687, 7.168, 11.593], [6.154, 0.969, 7.864], [7.594, 1.298, 5.696], [10.492, 2.656, 8.408], [0.578, 3.699, 7.313], [7.887, 8.72, 9.969], [4.916, 2.687, 10.853], [1.536, 7.303, 9.974], [2.185, 10.148, 10.201], [9.18, 1.547, 6.035], [5.565, 10.104, 9.918], [6.654, 5.392, 6.29], [2.762, 5.974, 11.83], [2.82, 9.912, 11.699], [1.204, 1.643, 8.786], [2.518, 0.781, 12.48], [9.229, 8.91, 12.347], [5.428, 1.553, 11.872], [3.972, 7.624, 18.235], [7.882, 5.614, 7.295], [3.874, 9.891, 6.319], [2.011, 6.292, 8.784], [0.307, 6.651, 12.246], [6.444, 6.298, 9.947], [5.508, 2.968, 6.152], [3.739, 3.601, 11.4], [10.183, 0.298, 5.685], [0.75, 9.684, 6.248], [4.953, 0.424, 5.617], [7.788, 7.184, 9.564], [9.308, 1.839, 7.633], [2.505, 4.551, 11.091], [9.964, 10.335, 10.163], [1.185, 3.851, 11.666], [0.666, 5.363, 5.176], [6.073, 1.426, 6.299], [3.725, 6.947, 6.482], [9.153, 5.271, 6.45], [5.13, 4.514, 8.29], [2.262, 4.852, 9.494], [10.215, 3.269, 11.4], [10.303, 4.247, 5.992], [4.221, 5.457, 6.024], [9.92, 3.242, 9.805], [0.891, 0.06, 9.278], [0.947, 0.576, 14.53], [6.32, 4.762, 9.375], [3.804, 10.355, 7.884], [9.987, 1.912, 12.194], [2.442, 7.147, 5.546], [4.506, 8.368, 6.245], [0.769, 9.697, 7.882], [0.193, 8.203, 5.782], [8.695, 9.668, 11.016], [6.117, 8.976, 14.285], [7.91, 7.113, 7.946], [4.909, 0.551, 8.833], [2.114, 8.565, 12.252], [7.689, 4.542, 8.516], [4.356, 1.898, 9.544], [3.37, 6.848, 8.078], [4.43, 9.662, 12.02], [9.032, 6.476, 10.334], [2.325, 1.23, 14.024], [0.661, 6.122, 23.322], [0.653, 2.119, 21.754], [0.661, 4.645, 21.938], [4.159, 0.868, 23.335], [8.594, 7.574, 15.545], [1.808, 4.368, 18.58], [2.411, 4.971, 23.754], [8.138, 1.834, 19.561], [2.329, 2.821, 14.24], [6.09, 6.091, 20.072], [5.908, 3.531, 22.228], [5.911, -0.281, 23.761], [0.657, 0.864, 23.334], [7.657, 9.898, 21.94], [8.033, 4.99, 15.502], [2.082, 2.932, 19.994], [10.075, 1.262, 19.226], [2.305, 3.014, 17.072], [3.68, 1.529, 16.931], [1.283, 1.068, 19.949], [7.659, 6.12, 23.325], [4.156, 7.368, 21.747], [0.659, 9.9, 21.933], [3.628, 6.714, 16.319], [2.408, 2.161, 23.709], [7.654, 2.121, 21.749], [7.36, 4.944, 17.882], [7.889, 5.219, 19.845], [5.912, 7.41, 23.702], [7.658, 0.869, 23.333], [4.16, 9.896, 21.946], [2.409, 3.529, 22.233], [7.724, 2.438, 17.672], [3.271, 5.216, 14.898], [0.4, 7.823, 17.561], [0.308, 5.733, 15.028], [5.909, 8.782, 22.23], [9.408, 8.785, 22.219], [4.054, 9.561, 18.878], [7.702, 4.452, 13.594], [4.594, 10.025, 17.018], [4.16, 6.115, 23.33], [2.403, 7.413, 23.7], [9.401, 2.165, 23.711], [7.655, 7.37, 21.74], [0.54, 7.542, 19.502], [10.284, 2.908, 15.49], [9.41, 4.976, 23.752], [4.158, 4.644, 21.939], [4.112, 4.715, 18.665], [9.409, 7.416, 23.69], [4.194, 6.372, 19.814], [4.156, 2.117, 21.749], [2.408, 8.782, 22.225], [8.709, -0.09, 14.824], [8.088, 2.639, 14.043], [-0.022, 4.374, 17.727], [5.618, 8.892, 20.072], [7.611, 8.672, 19.448], [9.41, -0.279, 23.75], [5.909, 4.969, 23.753], [9.159, 3.61, 20.179], [7.274, 7.734, 17.841], [1.543, 4.22, 15.503], [2.404, -0.281, 23.753], [6.52, 3.386, 19.977], [7.658, 4.648, 21.937], [0.661, 7.37, 21.736], [5.906, 2.162, 23.704], [9.407, 3.533, 22.234], [3.622, 0.672, 14.934], [2.306, 8.978, 20.054], [9.565, 8.885, 20.137], [5.033, 3.131, 16.252], [2.588, 0.538, 18.466], [4.624, 9.527, 15.165], [5.52, 6.034, 16.01], [5.81, 4.386, 13.441], [3.346, 8.245, 15.24], [7.504, 0.05, 19.116], [5.717, 3.523, 18.141], [2.088, 5.67, 17.023], [7.245, 6.469, 16.537], [9.218, 4.485, 12.009], [9.405, 6.399, 19.595], [8.928, 3.688, 16.732], [7.354, 10.405, 11.734], [9.685, 1.444, 14.15], [4.903, 1.729, 18.439], [8.164, 6.508, 12.964], [4.904, 4.445, 14.954], [2.05, 6.046, 19.761], [8.051, 8.78, 14.011], [10.304, 7.058, 16.077]]}, "run_times": ["melt and quench of 2 cells with the learned potential PET-MAD, 64 runs (166 atoms): 2,485 to 5,979 s each on 4 vCPUs (AMD EPYC, Intel Xeon).", "r²SCAN relaxation, 128 runs (166 atoms): 150 to 1,558 s each on 16 vCPUs (AMD EPYC, Intel Xeon).", "HSE06 single point, 4 runs (166 atoms): 434 to 637 s each on 16 vCPUs (AMD EPYC)."]}